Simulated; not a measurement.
{"formula": "SiC", "space_group": "R3m", "property": "point defect", "of": {"defect": "P on Si's site", "site": ["Si", "3a", 0, 0, 0.2963]}, "method": {"name": "r²SCAN supercell at one k-point, searched from several starting structures in PBEsol, corrected for its size, and set against HSE06's band edges", "program": "VASP 6.6.1, with our DFT code for the band edges and the permittivity, and pydefect 0.10.1 for the correction", "known_error": "Twenty donors' levels were 0.15 eV from measured ones on average, but the seven deeper than 0.1 eV were 0.4 off and the worst 1.4; formation energies were 0.5 eV off for Schottky and Frenkel pairs, nearly all in halides, and a like calculation of neutral oxygen vacancies was 0.8 eV off."}, "notes": ["The remaining notes are on the crystal's structure and ground state.", "The gap in r²SCAN is typically 20 to 30% too narrow, by our tests."], "caution": "Some of these results are doubtful; see the notes after them.", "values": {"host_band_gap_eV": 2.92, "stable_charges": [1, 0], "transition_levels": [{"charges": "+1/0", "above_valence_band_eV": 2.86, "below_conduction_band_eV": 0.06, "kind": "shallow donor"}], "formation_energy_with_fermi_level_at_valence_band_top_eV": {"+1": -1.38, "0": 1.48}, "formation_energy_with_fermi_level_in_mid_gap_eV": 0.08, "growth_for_these_energies": {"favours_the_defect": "most", "chemical_potentials_from_elements_at_0_K_eV": {"P": 0.0, "Si": -0.6}, "in_equilibrium_with": ["elemental C", "elemental P"]}}, "measured": ["Measured on SiC (6H, P63mc): defect level below the conduction band 80 meV (for P, donor, hexagonal Si site).", "Measured on SiC (6H, P63mc): defect level below the conduction band 0.085 eV (for P, donor, shallower of two levels).", "Measured on SiC (4H, P63mc): defect level below the conduction band 54 meV (for P, donor).", "Measured on SiC (6H, P63mc): defect level below the conduction band 80 meV (for P, donor, shallowest level).", "Measured on SiC (4H, P63mc): defect level below the conduction band 93 meV (for P, 300 K, donor, cubic site).", "Measured on SiC (6H, P63mc): defect level below the conduction band 85 meV (for P, donor, one of two levels)."], "structure": {"cell": {"a": 3.078, "c": 68.004}, "sites": [["Si", "3a", 0, 0, 0], ["Si", "3a", 0, 0, 0.0741], ["Si", "3a", 0, 0, 0.1482], ["Si", "3a", 0, 0, 0.2223], ["Si", "3a", 0, 0, 0.2963], ["Si", "3a", 0, 0, 0.4445], ["Si", "3a", 0, 0, 0.5926], ["Si", "3a", 0, 0, 0.7037], ["Si", "3a", 0, 0, 0.8519], ["C", "3a", 0, 0, 0.0278], ["C", "3a", 0, 0, 0.1019], ["C", "3a", 0, 0, 0.1759], ["C", "3a", 0, 0, 0.25], ["C", "3a", 0, 0, 0.3241], ["C", "3a", 0, 0, 0.4723], ["C", "3a", 0, 0, 0.6205], ["C", "3a", 0, 0, 0.7316], ["C", "3a", 0, 0, 0.8797]], "relaxed_in": "r²SCAN", "starting_structure": "a measured one from the Crystallography Open Database"}, "ground_state": {"method": "r²SCAN", "program": "our DFT code", "energy_above_hull_meV_per_atom": 0, "magnetic_order": "none"}, "notes_on_the_results": {"notes": ["Charges from +1 to −1 were calculated, in a supercell of 162 atoms whose images lie 9.2 Å apart. There, at one mean-value k-point, away from Γ, VASP relaxed twelve defect structures with PBEsol, and then, with r²SCAN, the best at each charge that the defect held. A relaxation stops, often at its first step in the second functional, once it is predicted to gain under 4 meV more in the first or 8 meV in the second, and that gain is counted. One that runs out of steps may have up to 50 meV left. The size correction (after Kumagai and Oba) uses a static permittivity of 9.8 to 10.3 by axis. Of three sites it is on the one that is lowest at a charge of +1, by 0.04 and 0.09 eV in PBEsol. Its other charges were started only there, and on another site its levels may differ. Of the nine sites that Si has, only three were calculated.", "Aligned by the mean electrostatic potential, HSE06's valence-band top lies 0.49 eV below r²SCAN's, and its conduction-band bottom 0.03 eV above r²SCAN's, whose gap is 2.40 eV with the supercell's settings. Unless it is said below, a deep level stays put while those edges move, so its depth changes by that edge's shift.", "The level (+1/0) is shallow: no deeper state of its electron was found by a search that began in PBEsol, and a hydrogen-like model with a calculated band mass of 0.4 free-electron masses binds it by roughly 0.055 eV.", "At a charge of +1, it has 4 C at 1.82 Å, where Si had 4 C at 1.88 Å.", "At a charge of −1 the extra electrons spread widely from each of the search's usual starting structures that settled in PBEsol, whose conduction band lies too low. So four distorted starting structures were relaxed again at a k-point where that band lies 0.35 eV higher. None gave a settled structure with those electrons localised in the gap. A DX centre isn't ruled out.", "With the Fermi level at the valence-band top, the formation energy is 5.09 eV at a charge of −1. By these runs that charge is never stable, and in a larger cell the defect may not keep it.", "With the Fermi level less than 1.38 eV above the valence-band top its energy is below zero, so it would form until it had pushed the Fermi level back.", "Only the nearest neighbours are listed, so longer bonds may be left out. HSE06 often makes so wide a gap too narrow, by a few tenths of an eV or, in the widest, by over 2 eV, so levels may lie further from one edge or both than is given, and one just inside the true gap may be missed. The edges' error also passes into the formation energies of charged states, and of those with a shallow or localised carrier."]}, "run_times": {"this_property": ["Our DFT code, r²SCAN single point (18 atoms, 64 k-points): 4 s on 4 vCPUs (Intel Xeon 6975P-C).", "Our DFT code, HSE06 single point with band energies (18 atoms, 64 k-points, bands at 2 k-points): 58 s on 16 vCPUs (Intel Xeon).", "Our DFT code, r²SCAN single point with band energies (18 atoms, 100 k-points, bands at 4 k-points): 8 s on 4 vCPUs (AMD EPYC).", "Our DFT code, r²SCAN DFPT Γ-point phonons, permittivity and Born charges with their ground state (18 atoms, 64 k-points, further k-points of its own for the field's response): 91 s on 4 vCPUs (Intel Xeon 6975P-C).", "pydefect, finite-size charge corrections, 12 runs: 2 to 4 s each on 4 vCPUs, summing to 36 s.", "Its runs, timed or not, include those on the perfect crystal, and any on an element, but not those behind its hull of competing phases."]}}